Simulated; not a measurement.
{"formula": "La4ZnC", "space_group": "C2/c", "property": "orbital make-up of the electronic states", "method": {"name": "r²SCAN, with Löwdin's projections of the states", "program": "our DFT code", "known_error": "In our tests on 61 crystals, our DFT code and VASP agreed within 0.05 eV on a centre and 1 point on a share nine times in ten, but another choice of orbitals often changes a share by 10 to 60% of itself, and typically moves a centre by 0.1 eV, or by 0.3 for an early metal's d and 0.7 for a metal's p."}, "notes": ["Our DFT code projects the states on free atoms' orbitals, made orthogonal by Löwdin's method, and our own script averages over energy, so counts and shares are approximate.", "A shell's centre is the mean energy of the middle 80% of its filled states, over all its element's atoms, and its marks are the means around their 10% and 90% points. Its count includes its share of the bonds, so a formally empty shell has one too.", "In our tests against measurement (in arXiv:1505.05245 and arXiv:2007.11150), r²SCAN put the d states of Zn and Cd 1.6 to 3.2 eV too high.", "Energies are from the Fermi level, and states are counted down to −12 eV, or −17 for La 5d, Zn 3d and C 2p. A shell may have gaps between its marks, so its centre is a mean and needn't be a level. Weight in a distant band can pull a mark far out, and the centre too.", "Densities of states are of both spins, and are converged to about 5%, except beside narrow peaks and in dips. Those at the Fermi level are averaged over about 0.1 eV, so beside a steep edge they take in its tail.", "The rest of the states lies in shells that aren't named, such as most elements' outer s, or in no orbital, as between the atoms. Most metals' empty p shells aren't projected on, so their neighbours' counts and shares take in part of that weight.", "The d shell of La is wide enough to take in part of the neighbours' states, so its weight in the filled states and at the Fermi level can be too high.", "The f shell of La is empty in the free atom, so its count is mixed in from other states, and its weight in the filled states and at the Fermi level depends much on the projection."], "caution": "The crystal's structure or ground state is in some doubt; see the notes after the results.", "structure": {"cell": {"a": 8.544, "b": 15.009, "c": 6.411, "beta": 119.65}, "sites": [["La", "8f", 0.1389, 0.2009, 0.1347], ["La", "8f", 0.2253, 0.0462, 0.6828], ["Zn", "4e", 0, 0.6198, 0.25], ["C", "4e", 0, 0.0773, 0.25]], "relaxed_in": "r²SCAN", "starting_structure": "a calculated one from the Alexandria database"}, "values": {"filled_shells": {"La 5d": {"electrons_per_atom": 2.2, "centre_eV": -1.33, "lower_mark_eV": null, "upper_mark_eV": -0.2}, "La 4f": {"electrons_per_atom": 0.1, "centre_eV": -1.21, "lower_mark_eV": -4.3, "upper_mark_eV": -0.2}, "Zn 3d": {"electrons_per_atom": 9.9, "centre_eV": -7.09, "lower_mark_eV": -7.2, "upper_mark_eV": -7.0}, "C 2p": {"electrons_per_atom": 3.0, "centre_eV": -2.04, "lower_mark_eV": -2.5, "upper_mark_eV": -1.0}}, "states_at_the_fermi_level_per_eV_per_atom": 0.86, "mean_states_per_eV_per_atom_in_ranges_from_the_fermi_level": {"−1.5 to 0 eV": 0.86, "−0.3 to 0 eV": 1.05, "0 to 0.3 eV": 0.91, "0 to 1.5 eV": 1.08}, "shares_at_the_fermi_level_percent": {"La 5d": 72, "La 4f": 7, "C 2p": 4, "the rest": 17}, "states_at_the_fermi_level_per_eV_per_atom_of_its_element": {"La 5d": 0.93, "La 4f": 0.088, "Zn 3d": 0.011, "C 2p": 0.21}}, "ground_state": {"method": "r²SCAN", "program": "our DFT code", "energy_above_hull_meV_per_atom": 95, "magnetic_order": "ferromagnetic"}, "notes_on_the_results": {"notes": ["Part of La 5d lies far down, among the s bands, which pull its lower mark down to −4.9 eV, so that isn't given as a value.", "Within 1.5 eV of the Fermi level the density of states, per eV and atom and averaged over about 0.1 eV, is highest (1.43) at the upper end of that range. Within 1.5 eV of the Fermi level it is lowest (0.26) at the lower end of that range.", "The remaining notes are on the crystal's structure and ground state.", "DFT often gives a metal weak moments that the real one lacks, so this one's may not be real."]}, "run_times": {"this_property": ["Our DFT code, r²SCAN single point with density of states, 4 runs (12 atoms, 12×12×12 k-mesh for the density of states, spin-polarised): from 9.0 min (6×6×6 k-mesh) to 32 min (10×10×10 k-mesh) on 16 vCPUs (Intel Xeon), summing to 68 min."]}}